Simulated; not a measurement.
{"formula": "Li4OsO5", "space_group": "I4/m", "property": "magnetic ground state among collinear orders", "method": {"name": "r²SCAN", "program": "dft", "known_error": "On insulators without a U in our tests, it told rightly whether a magnet has a net moment or is an antiferromagnet in 124 of 135, missed measured ordered moments by 0.4 μB on average, and gave an order to 9 of 22 that really have none. Its competing phases and elements may have used any of our builds. Put on one zero, their energies agreed within 0.13 meV per atom in nine of ten, but about one magnetic run in fifty ended in another state."}, "notes": ["The moments are spins alone, and a site's is that within a sphere whose radius is about 0.4 of its atom's shortest bond. That holds only a third to three quarters of a 4d or 5d ion's spin.", "A label such as O2 counts that element's sites, in the structure's order.", "The values with spin–orbit coupling rest on a further run, with no atom moved and the spins started along c. All the others leave it out.", "The magnetic orders were compared without spin–orbit coupling, which is strong on Os, and can change which is lowest."], "caution": "Some of these results are doubtful; see the notes after them.", "structure": {"cell": {"a": 6.58, "c": 3.954}, "sites": [["Li", "8h", 0.1883, 0.3986, 0], ["Os", "2a", 0, 0, 0], ["O", "2b", 0, 0, 0.5], ["O", "8h", 0.0873, 0.7253, 0]], "relaxed_in": "r²SCAN", "starting_structure": "a calculated one, made by putting other elements into a structure from the Materials Project or the Crystallography Open Database and relaxing it with the learned potential PET-OMat"}, "values": {"magnetic_order": "antiferromagnetic", "kind_of_order_is_decided_in_this_method": true, "net_moment_μB_per_formula_unit": 0.0, "site_moments_μB": {"Os": [0.74, -0.74], "O2": [0.09, -0.09]}, "with_spin_orbit": {"sizes_of_spin_moments_μB": {"Os": 0.68}}, "without_it_on_the_same_k_points": {"sizes_of_spin_moments_μB": {"Os": 0.74}}, "list_of_orders": [{"order": "the ground state's order (spins opposed in all of the Os–Os pairs at 4.02 Å, half at 5.04 Å and half at 6.53 Å)", "energy_meV_per_magnetic_atom": -117}, {"order": "spins opposed in all of the Os–Os pairs at 4.02 Å, half at 5.04 Å and all at 6.53 Å", "energy_meV_per_magnetic_atom": -116}, {"order": "spins opposed in all of the Os–Os pairs at 4.02 Å, half at 5.04 Å and none at 6.53 Å", "energy_meV_per_magnetic_atom": -116}, {"order": "parallel spins", "energy_meV_per_magnetic_atom": 0}]}, "ground_state": {"method": "r²SCAN", "program": "dft", "energy_above_hull_meV_per_atom": 17}, "notes_on_the_results": {"notes": ["By their coarse meshes of k-points, the list's energies can be several meV off.", "The crystal lies 17 meV per atom above another structure of this formula, one from our own calculations in space group P-1.", "Spins are opposed in all of the Os–Os pairs at 3.95 Å and in half at 5.06 Å. The spins form alternating (101) layers, 3.4 Å apart. The pairs that O bridges at over 140° are Os–O–Os at 3.95 Å (180°), all opposed.", "This is the lowest state found from 11 collinear starts. The list's distances and energies, per Os, are from rougher runs with fewer k-points, on the structure relaxed from parallel spins. With the two compared states relaxed and with the full k-points, this state lies 135 meV per Os below parallel spins. The list leaves out further states, from +8.0 up. In the list, the state at 0 is a metal.", "Without a U, the gap in r²SCAN of a compound with moments on an open d shell can be several times too narrow."]}}